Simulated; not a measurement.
{"formula": "CuN4S4Cl2", "space_group": "Pnma", "property": "altermagnetism and spin splitting", "method": {"name": "r²SCAN+rVV10", "program": "dft", "known_error": "Its classing of a given order agreed with a second analysis for all 137 antiferromagnets in our tests, so it is as sure as the calculated order and structure."}, "notes": ["These values belong to the calculated collinear order, which may well not be the real one, and another order would have others.", "In the calculated order, spins are opposed in half of the Cu–Cu pairs at 3.28 Å. The real crystal's pattern can be another.", "The remaining notes are on the crystal's structure and ground state.", "Without a U, the gap in r²SCAN+rVV10 of a compound with moments on an open d shell can be several times too narrow.", "r²SCAN+rVV10 can choose the wrong magnetic order, or give one to a crystal that really has none."], "structure": {"cell": {"a": 18.743, "b": 6.557, "c": 6.478}, "sites": [["Cu", "4a", 0, 0, 0], ["N", "8d", 0.1273, 0.0543, 0.1262], ["N", "8d", 0.2142, 0.0535, 0.4347], ["S", "4c", 0.1695, 0.25, 0.0291], ["S", "4c", 0.256, 0.25, 0.3427], ["S", "8d", 0.1302, 0.0467, 0.3774], ["Cl", "4c", 0.0152, 0.25, 0.7591], ["Cl", "4c", 0.4623, 0.25, 0.2791]], "relaxed_in": "r²SCAN+rVV10", "starting_structure": "a measured one from the Crystallography Open Database"}, "values": {"is_altermagnet": false, "largest_spin_moment_within_a_sphere_μB": 0.58, "best_other_order_less_best_altermagnet_meV_per_magnetic_atom": -7.7}, "ground_state": {"method": "r²SCAN+rVV10", "program": "dft", "energy_above_hull_meV_per_atom": 410, "magnetic_order": "antiferromagnetic"}, "notes_on_the_results": {"notes": ["It isn't an altermagnet, since a translation takes one spin's atoms to the other's, which makes the two spins' bands the same at every k-point. Of the orders that were searched, the best altermagnet lies 7.7 meV per Cu higher."]}}